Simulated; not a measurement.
{"formula": "Ba3ZnO4", "space_group": "R-3c", "property": "surface energy and band edges", "of": {"face": "(1 0 -1 1)", "termination": "half a plane of O, with Ba at 0.97 Å beneath it as cut"}, "method": {"name": "r²SCAN on a slab, with HSE06 for the band edges that are marked so", "program": "dft", "known_error": "In our tests on ten faces, ionisation energies were on average 0.4 eV off in HSE06 and 0.8 in r²SCAN, and up to 1.1 and 1.7 too low (MgO), and seven faces' affinities 0.3 and 0.4 eV off on average, and up to 0.9 and 1.2; the surface energy is untested."}, "notes": ["The band edges are the crystal's own, and leave out the face's states in the gap.", "The cut leaves half of one plane on each side, and a face that ends in a whole plane can have very different values.", "The cut breaks 23.3 Ba–O (2.76 to 2.84 Å) bonds per nm², for the two new faces together.", "The slab is bare and stoichiometric. A learned potential (PET-OMat) chose its cut and starting positions, from which r²SCAN relaxed it, with its middle held. A reconstruction may have been missed.", "The remaining notes are on the crystal's structure and ground state.", "The gap in r²SCAN is typically 20 to 30% too narrow, by our tests."], "caution": "Some of these results are doubtful; see the notes after them.", "values": {"surface_energy_J_per_m2": 0.9, "ionisation_energy_eV": 4.01, "electron_affinity_eV": 1.49, "ionisation_energy_hse06_eV": 4.65, "electron_affinity_hse06_eV": 1.17, "gap_at_face_eV": 2.37, "empty_surface_states_below_conduction_bottom_eV": 0.15, "tensile_surface_stress_averaged_over_directions_N_per_m": -0.4, "outer_atoms_move_out_from_slab_middle_A": {"O": {"least": -0.73, "greatest": -0.41}}}, "structure": {"cell": {"a": 7.904, "c": 16.534}, "sites": [["Ba", "18e", 0.4118, 0, 0.25], ["Zn", "6a", 0, 0, 0.25], ["O", "6b", 0, 0, 0], ["O", "18e", 0.7624, 0, 0.25]], "relaxed_in": "r²SCAN", "starting_structure": "a calculated one, made by putting other elements into a structure from the Materials Project or the Crystallography Open Database and relaxing it with the learned potential PET-OMat", "slab": {"atoms": 96, "thickness_A": 19.0, "surface_cell": {"a": 7.16, "b": 13.27, "gamma": 96.8}}}, "ground_state": {"method": "r²SCAN", "program": "dft", "energy_above_hull_meV_per_atom": 27, "magnetic_order": "none"}, "notes_on_the_results": {"notes": ["Relaxing moves O atoms by up to 1.3 Å, so the values are of a face that has rearranged, and may no longer end as it was cut.", "Another cut of this face gives 0.82 J/m²."]}, "run_times": {"this_property": ["The learned potential PET-OMat, first guess at the structure, which DFT may not use (16 atoms): 10 s on 4 vCPUs (AMD EPYC).", "The learned potential PET-OMat, screening and relaxations of candidate slabs, 3 runs (at most 128 atoms): from 70 s (1 face) to 9.0 min (13 faces) on 16 vCPUs (AMD EPYC), summing to 12 min.", "r²SCAN relaxation in a fixed cell, 2 runs (6 k-points, cell with vacuum, 5 steps): 4 s (48 atoms) and 5 s (64 atoms) on one H100 GPU.", "r²SCAN relaxation in a fixed cell (64 atoms, 6 k-points, cell with vacuum, 6 steps): 4.6 min on 4 vCPUs (Intel Xeon Platinum 8488C).", "r²SCAN single point, 3 runs: from 16 s (48 atoms, 6 k-points, cell with vacuum) to 49 s (64 atoms, 6 k-points, cell with vacuum) on 16 vCPUs (AMD EPYC), summing to 86 s.", "r²SCAN single point, 3 runs: from 15 s (16 atoms, 42 k-points) to 4.2 min (64 atoms, 6 k-points, cell with vacuum) on 4 vCPUs, summing to 5.0 min.", "r²SCAN relaxation in a fixed cell, 5 runs (6 k-points, cell with vacuum): from 58 s (80 atoms, 7 steps) to 97 s (96 atoms, 7 steps) on 16 vCPUs (AMD EPYC), summing to 6.3 min.", "r²SCAN single point, 9 runs (cell with vacuum): from 16 s (64 atoms, 2 k-points) to 58 s (96 atoms, 6 k-points) on 16 vCPUs (AMD EPYC), summing to 4.9 min.", "r²SCAN single point (32 atoms, 24 k-points): 25 s on 4 vCPUs (AMD EPYC).", "r²SCAN single point with band energies, 4 runs (6 k-points, cell with vacuum): from 66 s (80 atoms, bands at 14 k-points) to 2.6 min (96 atoms, bands at 14 k-points) on 16 vCPUs (AMD EPYC), summing to 7.5 min.", "r²SCAN single point with band energies, 2 runs (16 atoms, bands at 1 k-point): 6 s (3×3×3 k-mesh) and 8 s (50 k-points) on 4 vCPUs (AMD EPYC).", "HSE06 single point with band energies (16 atoms, 50 k-points, bands at 3 k-points): 26 s on 16 vCPUs (AMD EPYC).", "HSE06 single point, 4 runs (cell with vacuum): from 72 s (64 atoms, 2 k-points) to 2.2 min (64 atoms, 4 k-points) on 16 vCPUs (AMD EPYC), summing to 6.2 min.", "Together these used 11 vCPU-hours and 9 s of an H100.", "These runs were for 4 cuts of its faces together."]}}